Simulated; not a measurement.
{"formula": "Cs2AgSbCl6", "space_group": "Fm-3m", "property": "Seebeck coefficient against doping and temperature", "of": {"carriers": "holes"}, "method": {"name": "Boltzmann equation at a constant relaxation time, on r²SCAN's bands with spin–orbit coupling and without rVV10", "program": "The DFT code and BoltzTraP2 26.3.1", "known_error": "In our only tests with gaps over 1 eV in r²SCAN, on three oxides and TiCoSb, whose gaps reach 2.2 eV, it fell short of all 14 measured coefficients, typically by a third."}, "notes": ["BoltzTraP2 interpolated the bands from 123 k-points that symmetry leaves distinct, and misses further points near the edges by about 1 meV.", "Each mass is that of one parabolic band with as many holes and the same conductivity or Seebeck coefficient.", "While one sign of carrier conducts, the coefficient depends on how the relaxation time changes with energy, and not on its length. The second set of values has scattering in proportion to the density of states, which in doped crystals missed measurements by more, nearly always falling short, and sometimes had the wrong sign.", "The highest power factor is sought among the dopings of 10¹⁷ to 10²¹ per cm³ that give the coefficient the carriers' own sign, and leave the Fermi level within 0.5 eV of the gap.", "Doping only moves the Fermi level in the static crystal's bands, which is crude at 10²¹ per cm³. Phonon drag and polarons are left out, and whether the crystal can be so doped or so heated isn't calculated.", "The remaining notes are on the crystal's structure and ground state.", "r²SCAN+rVV10 puts Cu's and Ag's filled d levels too high, so such a compound's gap is typically 1 to 2 eV too narrow, and can close."], "values": {"net_doping_per_cm3": [1e+18, 1e+19, 1e+20, 1e+21], "seebeck_coefficient_microvolt_per_K": {"300 K": [514, 318, 146, 31], "600 K": [612, 415, 225, 59], "900 K": [659, 461, 265, 80]}, "seebeck_coefficient_with_scattering_by_density_of_states_microvolt_per_K": {"300 K": [449, 256, 92, 33], "600 K": [555, 359, 178, 61], "900 K": [620, 422, 234, 82]}, "conductivity_over_relaxation_time_1e18_per_ohm_m_s": {"300 K": [0.067, 0.67, 6.5, 54], "600 K": [0.063, 0.63, 6.1, 53], "900 K": [0.059, 0.59, 5.8, 51]}, "undoped_seebeck_coefficient_microvolt_per_K": {"900 K": -49}, "undoped_seebeck_coefficient_with_scattering_by_density_of_states_microvolt_per_K": {"900 K": -216}, "undoped_conductivity_over_relaxation_time_1e18_per_ohm_m_s": {"900 K": 0.00097}, "undoped_carriers_of_each_sign_per_cm3": {"900 K": 7800000000000000.0}, "fermi_level_below_the_valence_band_top_eV": {"300 K": [-0.09, -0.03, 0.06, 0.27], "600 K": [-0.24, -0.12, 0.02, 0.27], "900 K": [-0.41, -0.23, -0.04, 0.26]}, "conductivity_mass_in_electron_masses": {"300 K": [0.42, 0.42, 0.43, 0.52], "600 K": [0.45, 0.45, 0.46, 0.53], "900 K": [0.48, 0.48, 0.48, 0.55]}, "seebeck_mass_in_electron_masses": {"300 K": [1.2, 1.2, 1.3, 1.0], "600 K": [1.3, 1.3, 1.3, 0.99], "900 K": [1.2, 1.2, 1.2, 0.93]}, "highest_power_factor_over_relaxation_time_1e10_W_per_m_K2_s": {"300 K": 15, "600 K": 36, "900 K": 52}, "doping_at_that_power_factor_per_cm3": {"300 K": 2e+20, "600 K": 3e+20, "900 K": 3e+20}, "seebeck_coefficient_at_that_power_factor_microvolt_per_K": {"300 K": 106, "600 K": 152, "900 K": 168}, "gap_of_these_bands_eV": 1.54}, "structure": {"cell": {"a": 10.616}, "sites": [["Cs", "8c", 0.25, 0.25, 0.25], ["Ag", "4a", 0, 0, 0], ["Sb", "4b", 0.5, 0.5, 0.5], ["Cl", "24e", 0.2512, 0, 0]], "relaxed_in": "r²SCAN+rVV10", "starting_structure": "a measured one from the Crystallography Open Database"}, "ground_state": {"method": "r²SCAN+rVV10", "program": "dft", "energy_above_hull_meV_per_atom": 0, "magnetic_order": "none"}, "notes_on_the_results": {"notes": ["The bands have a gap of 1.54 eV, against a gap of 1.58 eV without spin–orbit coupling.", "Within 0.3 eV of their top, the valence bands have maxima at X (3 valleys). Valleys with a barrier of under 15 meV between them count as one.", "The undoped values hang on the gap, and the coefficient above all on the assumption that electrons and holes have the same relaxation time. At 900 K they hold only for a perfect crystal, since a real one's defects can outnumber so few carriers. At 300 and 600 K the gap is too wide for the sums to give them."]}, "run_times": {"this_property": ["r²SCAN single point, 2 runs (10 atoms): 5 s (3×3×3 k-mesh) and 6 s (5×5×5 k-mesh) on 4 vCPUs (AMD EPYC).", "r²SCAN single point with band energies, 2 runs (10 atoms, 3×3×3 k-mesh): 8 s (bands at 22 k-points) and 8 s (bands at 14 k-points) on 4 vCPUs (AMD EPYC).", "r²SCAN+SOC single point with band energies, 4 runs (10 atoms, 3×3×3 k-mesh): from 6 s (bands at 10 k-points) to 18 s (bands at 67 k-points) on 16 vCPUs, summing to 50 s.", "BoltzTraP2, band interpolation and Boltzmann transport (10 atoms, 4 bands, 123 irreducible k-points): 4 s on 4 vCPUs (Intel Xeon).", "BoltzTraP2, band interpolation and search for valleys (10 atoms, 4 bands, 123 irreducible k-points): 5 s on 4 vCPUs (AMD EPYC).", "Together these used 16 vCPU-minutes."]}}